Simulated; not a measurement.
{"material": "amorphous Zn₀.₈Ba₀.₂O₁ on 4H-SiC", "family": "amorphous insulators on GaN and silicon carbide", "design": {"channel": "4H-SiC", "host": "Zn", "guest": "Ba", "share": 0.2, "nitrogen": 0}, "what": "one cell of amorphous Zn₀.₈Ba₀.₂O₁", "formula": "Ba13Zn52O65", "method": "Quenched from the melt with the learned potential PET-MAD, which also gave the vibrations, and relaxed with its cell in r²SCAN (our DFT code). The gap with vibrations is from one snapshot, so its difference from the gap at rest is noisy. A gap is at Γ. It passes over one filled level for every 20 anions, and up to as many empty ones that are spread over fewer than ten atoms. The optical permittivity is from r²SCAN in VASP.", "check_against_measurements": {"summary": "Barriers for holes were compared with 18 photoemission values from three groups, mostly of simple oxides on GaN. A change of insulator within one group's values was 0.63 eV off, against 1.03 eV for predicting no change, but among the metal oxides alone it was hardly better than predicting no change. Barriers for electrons failed the same check (1.6 eV off, no better than no change), and oxynitrides, the interface's own dipole and the other properties are unchecked.", "properties": {"barrier for holes": {"bar": "missed, with an error in a change of 0.63 eV, where 0.5 was allowed and predicting no change gives 1.03", "least_change_taken_as_resolved": "0.65 eV"}}, "failed": {"barrier for electrons": "an error in a change of 1.63 eV, against a bar of 0.50 and 1.60 for predicting no change"}}, "known_limit": "Against 12 measured cases on GaN and SiC, ten of this method's conduction edges were within about 0.8 eV, as often high as low. MgO's was about 3 eV too low, and that of an oxide of Al and Ti 1.5 eV too high. So a change in the barrier for electrons between insulators was no better than predicting none.", "caveats": ["By our own rule, a cell is partly crystallised if its cations' strongest Bragg peak is over half a perfect crystal's. Glassy ones have 0.15 to 0.4 of it, and some lie between.", "The hybrid's gaps of these glasses can miss those of real films by about 2 eV either way. Silica's is 9.9 eV against a measured 8.9 (Afanas'ev and Stesmans, 2000), and MgO's barriers on GaN are 2.3 eV for holes and 0.1 for electrons, against a measured 1.2 and 2.8 (Supardan and colleagues, 2019)."], "quench_ps": 15.0, "partly_crystallised": false, "density_g_cm3": 5.152, "optical_permittivity_zz": 3.714, "gap_ev": {"r2scan": 1.883, "hse06": 3.018, "dielectric_dependent_pbe0": 3.92, "dielectric_dependent_pbe0_with_vibrations": 3.711}, "cations": {"Ba": {"anions_around": 5.769, "median_bond_angstrom": 2.761}, "Zn": {"anions_around": 3.75, "median_bond_angstrom": 1.961}}, "largest_force_left_ev_angstrom": 0.053, "structure_from_learned_potential": {"lattice_angstrom": [[12.619, 0.0, 0.0], [0.0, 12.619, 0.0], [0.0, 0.0, 12.619]], "sites_fractional": [["Zn", 0.9396, 0.6301, 0.6571], ["O", 0.9309, 0.1704, 0.7894], ["O", 0.6155, 0.0638, 0.6945], ["O", 0.5735, 0.7195, 0.9865], ["Ba", 0.4357, 0.8792, 0.0711], ["O", 0.2133, 0.0213, 0.5487], ["O", 0.8313, 0.057, 0.4498], ["Zn", 0.5519, 0.7684, 0.6757], ["O", 0.8575, 0.9265, 0.7538], ["Ba", 0.4005, 0.2595, 0.7599], ["Zn", 0.7023, 0.9822, 0.4402], ["Zn", 0.1974, 0.6935, 0.2385], ["Zn", 0.0671, 0.2341, 0.8141], ["Zn", 0.1371, 0.8626, 0.8196], ["Zn", 0.0587, 0.3577, 0.3826], ["Ba", 0.0017, 0.0614, 0.5977], ["O", 0.4555, 0.6685, 0.7624], ["O", 0.1737, 0.2136, 0.6999], ["Ba", 0.1368, 0.4127, 0.6426], ["Zn", 0.841, 0.5843, 0.3011], ["O", 0.5101, 0.3776, 0.9506], ["O", 0.2328, 0.8164, 0.7104], ["O", 0.7682, 0.2973, 0.4589], ["O", 0.0925, 0.3301, 0.1093], ["Ba", 0.53, 0.2427, 0.149], ["Zn", 0.4905, 0.9963, 0.7772], ["O", 0.1188, 0.592, 0.7747], ["Zn", 0.679, 0.0521, 0.98], ["O", 0.713, 0.1765, 0.9034], ["O", 0.5499, 0.9781, 0.9169], ["O", 0.3191, 0.4438, 0.7969], ["Ba", 0.58, 0.2143, 0.5084], ["O", 0.2889, 0.5999, 0.5917], ["O", 0.3889, 0.8947, 0.3974], ["Zn", 0.0448, 0.7705, 0.4481], ["Zn", 0.2182, 0.3822, 0.2022], ["O", 0.4825, 0.4913, 0.5829], ["Zn", 0.5729, 0.6439, 0.8598], ["O", 0.1732, 0.2835, 0.313], ["O", 0.6165, 0.3154, 0.7106], ["Ba", 0.8612, 0.4489, 0.8179], ["Zn", 0.8189, 0.7485, 0.4825], ["O", 0.8636, 0.9417, 0.21], ["O", 0.5229, 0.5389, 0.1963], ["O", 0.9254, 0.6754, 0.3954], ["O", 0.6625, 0.8148, 0.772], ["Zn", 0.9424, 0.0164, 0.8464], ["O", 0.7065, 0.3677, 0.2018], ["Zn", 0.798, 0.2657, 0.1364], ["O", 0.7581, 0.8487, 0.3967], ["O", 0.1867, 0.7424, 0.3816], ["Zn", 0.3505, 0.7688, 0.8027], ["Zn", 0.4889, 0.893, 0.515], ["O", 0.8577, 0.3316, 0.0063], ["Zn", 0.022, 0.6506, 0.8826], ["O", 0.9459, 0.0776, 0.9975], ["Zn", 0.1368, 0.5558, 0.0848], ["Zn", 0.7164, 0.965, 0.7345], ["O", 0.3739, 0.608, 0.382], ["O", 0.0588, 0.3797, 0.8567], ["Zn", 0.0907, 0.1048, 0.029], ["Zn", 0.1763, 0.486, 0.8637], ["Zn", 0.8132, 0.7724, 0.7509], ["O", 0.2894, 0.827, 0.9275], ["O", 0.8906, 0.651, 0.8039], ["O", 0.1772, 0.1801, 0.9286], ["O", 0.2428, 0.4646, 0.9994], ["Zn", 0.8619, 0.2011, 0.9243], ["Zn", 0.2111, 0.0889, 0.8032], ["O", 0.056, 0.6733, 0.5687], ["O", 0.7823, 0.6507, 0.1824], ["Zn", 0.8913, 0.9368, 0.3581], ["Zn", 0.3835, 0.5838, 0.2143], ["O", 0.745, 0.9137, 0.0158], ["Zn", 0.1817, 0.7718, 0.0085], ["O", 0.0517, 0.7953, 0.9225], ["Zn", 0.3901, 0.5346, 0.6983], ["Zn", 0.2859, 0.1513, 0.179], ["Zn", 0.5874, 0.4465, 0.2993], ["Zn", 0.4866, 0.9871, 0.309], ["Zn", 0.7116, 0.953, 0.168], ["Zn", 0.994, 0.553, 0.4636], ["O", 0.3459, 0.7377, 0.1987], ["O", 0.9244, 0.448, 0.3601], ["O", 0.911, 0.1978, 0.2369], ["O", 0.3488, 0.0601, 0.7515], ["Zn", 0.3554, 0.7592, 0.3535], ["O", 0.0195, 0.9166, 0.4334], ["O", 0.4031, 0.0672, 0.2104], ["O", 0.3727, 0.2496, 0.5633], ["Ba", 0.6779, 0.5181, 0.5821], ["Zn", 0.7792, 0.3897, 0.3355], ["O", 0.9257, 0.4736, 0.6129], ["Zn", 0.265, 0.154, 0.5831], ["Zn", 0.3, 0.9426, 0.6463], ["Zn", 0.3805, 0.4416, 0.9502], ["O", 0.3214, 0.288, 0.1238], ["Zn", 0.8725, 0.1899, 0.3906], ["Zn", 0.9972, 0.3949, 0.0111], ["O", 0.7006, 0.5274, 0.3767], ["Zn", 0.1785, 0.681, 0.6631], ["O", 0.0092, 0.5486, 0.0013], ["O", 0.1451, 0.0928, 0.1694], ["O", 0.5438, 0.7385, 0.5249], ["O", 0.0882, 0.0013, 0.7943], ["O", 0.111, 0.7116, 0.1206], ["O", 0.5605, 0.0159, 0.4473], ["O", 0.7212, 0.1196, 0.1235], ["O", 0.9933, 0.2526, 0.4817], ["Zn", 0.2133, 0.3036, 0.0109], ["Ba", 0.3526, 0.3891, 0.4241], ["Ba", 0.9049, 0.7804, 0.085], ["O", 0.1328, 0.4803, 0.4501], ["Zn", 0.6651, 0.1864, 0.767], ["O", 0.2324, 0.5333, 0.2106], ["O", 0.517, 0.3213, 0.3422], ["Zn", 0.8785, 0.0741, 0.1388], ["Zn", 0.0617, 0.2206, 0.2181], ["Zn", 0.6414, 0.8433, 0.9294], ["O", 0.5818, 0.9051, 0.2205], ["O", 0.667, 0.5316, 0.8284], ["O", 0.4485, 0.8894, 0.6672], ["Ba", 0.1993, 0.9708, 0.3533], ["Ba", 0.6757, 0.5312, 0.0642], ["O", 0.7999, 0.6916, 0.6141], ["Zn", 0.4401, 0.6256, 0.5208], ["Ba", 0.6174, 0.7191, 0.3], ["Zn", 0.5938, 0.4021, 0.8303], ["Zn", 0.2217, 0.6051, 0.4496], ["Zn", 0.8906, 0.359, 0.5239]]}, "structure_after_r2scan": {"lattice_angstrom": [[12.504, -0.051, 0.002], [-0.051, 12.523, 0.026], [0.002, 0.026, 12.813]], "sites_fractional": [["Zn", 0.9402, 0.6292, 0.6564], ["O", 0.9262, 0.1734, 0.7909], ["O", 0.6164, 0.0663, 0.693], ["O", 0.5727, 0.7178, 0.9865], ["Ba", 0.4378, 0.8747, 0.0715], ["O", 0.2114, 0.0206, 0.5509], ["O", 0.8325, 0.0544, 0.4462], ["Zn", 0.5489, 0.7681, 0.6744], ["O", 0.8557, 0.9267, 0.7542], ["Ba", 0.4058, 0.2627, 0.7574], ["Zn", 0.7016, 0.9806, 0.4349], ["Zn", 0.1935, 0.6936, 0.2408], ["Zn", 0.0656, 0.2347, 0.8128], ["Zn", 0.1371, 0.864, 0.8222], ["Zn", 0.0613, 0.3571, 0.3811], ["Ba", 0.9987, 0.0574, 0.5958], ["O", 0.4552, 0.6698, 0.7658], ["O", 0.1745, 0.2168, 0.7011], ["Ba", 0.1402, 0.4153, 0.6444], ["Zn", 0.8433, 0.5842, 0.3016], ["O", 0.5132, 0.3792, 0.9542], ["O", 0.2342, 0.817, 0.7153], ["O", 0.7697, 0.2944, 0.4584], ["O", 0.0926, 0.3278, 0.1051], ["Ba", 0.5292, 0.2434, 0.1525], ["Zn", 0.4898, 0.9969, 0.7752], ["O", 0.1216, 0.5944, 0.7757], ["Zn", 0.6759, 0.0531, 0.9795], ["O", 0.7099, 0.1776, 0.9019], ["O", 0.5486, 0.9761, 0.913], ["O", 0.3219, 0.4445, 0.7983], ["Ba", 0.5799, 0.213, 0.5092], ["O", 0.2905, 0.6003, 0.5928], ["O", 0.3859, 0.8959, 0.3987], ["Zn", 0.0443, 0.7704, 0.45], ["Zn", 0.2191, 0.3813, 0.1964], ["O", 0.4846, 0.4924, 0.5861], ["Zn", 0.5764, 0.6448, 0.859], ["O", 0.1737, 0.2831, 0.3082], ["O", 0.6233, 0.3205, 0.7125], ["Ba", 0.8623, 0.4454, 0.8156], ["Zn", 0.8155, 0.7485, 0.4852], ["O", 0.8621, 0.9414, 0.2088], ["O", 0.5212, 0.5371, 0.1986], ["O", 0.924, 0.6732, 0.4004], ["O", 0.6608, 0.8113, 0.7727], ["Zn", 0.9411, 0.0182, 0.8457], ["O", 0.7075, 0.368, 0.2051], ["Zn", 0.7979, 0.2673, 0.1366], ["O", 0.7582, 0.846, 0.395], ["O", 0.1851, 0.7406, 0.382], ["Zn", 0.3489, 0.767, 0.8087], ["Zn", 0.4888, 0.8937, 0.5131], ["O", 0.8546, 0.3332, 0.0064], ["Zn", 0.0231, 0.6519, 0.8818], ["O", 0.9451, 0.0784, 0.9959], ["Zn", 0.1363, 0.5578, 0.085], ["Zn", 0.7131, 0.9638, 0.7361], ["O", 0.3735, 0.6073, 0.3835], ["O", 0.0599, 0.38, 0.8581], ["Zn", 0.0917, 0.1055, 0.0267], ["Zn", 0.1785, 0.4879, 0.8641], ["Zn", 0.8135, 0.771, 0.7516], ["O", 0.288, 0.8271, 0.9302], ["O", 0.893, 0.6496, 0.8008], ["O", 0.1783, 0.1801, 0.9264], ["O", 0.2451, 0.4685, 0.9982], ["Zn", 0.8599, 0.202, 0.9264], ["Zn", 0.2113, 0.0907, 0.8021], ["O", 0.0579, 0.673, 0.5695], ["O", 0.7826, 0.6496, 0.1848], ["Zn", 0.8921, 0.9347, 0.3544], ["Zn", 0.3819, 0.5842, 0.2155], ["O", 0.742, 0.9139, 0.0164], ["Zn", 0.1782, 0.7751, 0.0115], ["O", 0.0499, 0.7974, 0.9245], ["Zn", 0.392, 0.5357, 0.6988], ["Zn", 0.2845, 0.15, 0.175], ["Zn", 0.5867, 0.4466, 0.302], ["Zn", 0.4844, 0.9867, 0.3085], ["Zn", 0.7092, 0.9534, 0.1664], ["Zn", 0.9941, 0.5505, 0.4654], ["O", 0.3451, 0.7382, 0.202], ["O", 0.9266, 0.4475, 0.3588], ["O", 0.9096, 0.1971, 0.235], ["O", 0.3492, 0.0629, 0.7489], ["Zn", 0.3535, 0.7596, 0.3543], ["O", 0.0198, 0.9168, 0.4327], ["O", 0.4026, 0.0683, 0.2105], ["O", 0.3723, 0.2523, 0.564], ["Ba", 0.6811, 0.514, 0.5831], ["Zn", 0.779, 0.3888, 0.3376], ["O", 0.9264, 0.4705, 0.6121], ["Zn", 0.2647, 0.1539, 0.5872], ["Zn", 0.3, 0.9418, 0.6463], ["Zn", 0.3833, 0.4438, 0.9488], ["O", 0.3209, 0.2871, 0.1185], ["Zn", 0.8735, 0.1881, 0.3875], ["Zn", 0.9964, 0.3953, 0.0103], ["O", 0.7003, 0.5269, 0.3794], ["Zn", 0.1809, 0.6828, 0.6634], ["O", 0.01, 0.5502, 0.0004], ["O", 0.1423, 0.0901, 0.1665], ["O", 0.5451, 0.7403, 0.5255], ["O", 0.0869, 0.0022, 0.7929], ["O", 0.1083, 0.7145, 0.1235], ["O", 0.5598, 0.0177, 0.4438], ["O", 0.7198, 0.1199, 0.1208], ["O", 0.9961, 0.2486, 0.4779], ["Zn", 0.2135, 0.3058, 0.0059], ["Ba", 0.348, 0.3859, 0.4217], ["Ba", 0.9026, 0.7808, 0.0847], ["O", 0.1342, 0.478, 0.4528], ["Zn", 0.6719, 0.188, 0.7636], ["O", 0.2293, 0.5334, 0.2088], ["O", 0.5153, 0.3195, 0.344], ["Zn", 0.8786, 0.0733, 0.1356], ["Zn", 0.0611, 0.2198, 0.2153], ["Zn", 0.6408, 0.8428, 0.9272], ["O", 0.5803, 0.9037, 0.2218], ["O", 0.6724, 0.5323, 0.8336], ["O", 0.4501, 0.8923, 0.6632], ["Ba", 0.1991, 0.9769, 0.3568], ["Ba", 0.6743, 0.5301, 0.0654], ["O", 0.8005, 0.6917, 0.6156], ["Zn", 0.4417, 0.6246, 0.5199], ["Ba", 0.6169, 0.7169, 0.3014], ["Zn", 0.5988, 0.4008, 0.8352], ["Zn", 0.2222, 0.6055, 0.4526], ["Zn", 0.894, 0.3541, 0.5241]]}, "run_times": ["r²SCAN and HSE06 on the channel's crystal in our DFT code (8 atoms): 8 s on 16 vCPUs (Intel Xeon).", "melt, quench and vibrations of the glass with PET-MAD, 6 runs (130 atoms): 1,523 to 2,144 s each on 4 vCPUs (AMD EPYC, Intel Xeon).", "r²SCAN relaxation of the glass in our DFT code, 6 runs (130 atoms): 283 to 1,526 s each on 16 vCPUs (Intel Xeon).", "levels of the glass in our DFT code, once with HSE06 and twice with dielectric-dependent PBE0, 6 runs (130 atoms): 725 to 3,055 s each on 16 vCPUs (Intel Xeon).", "melt and quench of the insulator on the channel with PET-MAD, 10 runs (300 atoms): 898 to 1,646 s each on 16 vCPUs (AMD EPYC, Intel Xeon).", "r²SCAN relaxation of the stack in our DFT code, 10 runs (396 atoms): 366 to 791 s each on 16 vCPUs (AMD EPYC, Intel Xeon)."]}